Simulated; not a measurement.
{"formula": "MgFe2", "space_group": "P6_3/mmc", "property": "optical response and colour of a metal", "method": {"name": "r²SCAN", "program": "dft", "known_error": "In our tests on 21 metals, its reflectance near 633 nm missed the measured one by 4 percentage points in the median, but by 19 to 28 in copper, TiN and AuAl₂, and in an earlier test by 38 in VN."}, "notes": ["The spectrum is that of independent particles, without local fields or spin–orbit coupling. The free electrons' damping isn't calculated, but taken as 0.1 eV. The transitions between bands are smeared by 0.1 eV, and their lifetimes, which would smooth peaks and dips, are left out.", "A reflectance is a flat surface's at normal incidence, and the colour is that of its mirror reflection in daylight. They and ε are means over polarisations. The film is free-standing and has that mean ε, and the sunlight is AM1.5G. The sphere is far smaller than the wavelength, and a value for a range is a mean over photon energy.", "These are the figures of the magnetic order that is given, and can change much with that order. The plasma energy and colour can be far off if the moments are false.", "The lowest plasmon is taken as the first energy at which ε₁ rises through zero with an ε₂ under 2, or under 5 if that zero is sharp. The strongest peak of energy loss can lie far higher. Over 8 eV ε₁ often grazes zero, so the plasmon can be many eV wide, and another zero could have counted. Its energy hasn't been tested against measurement.", "The remaining notes are on the crystal's structure and ground state.", "r²SCAN puts the magnetic metals Cr, Fe and Co too low in energy beside many of their compounds, so one that has been made can seem unstable, most of all where that element is among its competing phases.", "r²SCAN can give a metal moments that are too large, or that the real one lacks, and can choose the wrong order."], "caution": "The crystal's structure or ground state is in some doubt; see the notes after the results.", "values": {"unscreened_plasma_energy_of_free_electrons_eV": 4.83, "least_unscreened_plasma_energy_over_polarisations_eV": 4.76, "polarisation_of_plasmon_and_onset": "none, as they are those of the mean ε", "lowest_plasmon_eV": 12.81, "interband_onset_eV": null, "reflectance_percent": {"450 nm": 55, "550 nm": 56, "633 nm": 57, "650 nm": 58}, "permittivity_at_633_nm": {"ε1": -5.1, "ε2": 16}, "interband_ε2": {"0.5 eV": 88, "0.75 eV": 37, "1 eV": 27, "1.25 eV": 21, "1.5 eV": 21, "2 eV": 16, "3 eV": 11, "5 eV": 5.2}, "plasmonic_quality_−ε1/ε2_at_633_nm": 0.31, "colour_CIELAB": {"L*": 80, "a*": 1, "b*": 1, "C*": 1}, "sunlight_absorbed_by_an_opaque_piece_percent": 35, "daylight_through_a_10_nm_film_percent": 28, "width_of_hyperbolic_range_eV": 0.0, "absorption_of_a_small_sphere_in_water_um2_per_um3": {"400 to 700 nm": 19, "700 to 1350 nm": 5.6}, "mean_interband_ε2_from_800_to_2500_nm": 33}, "structure": {"cell": {"a": 4.991, "c": 8.05}, "sites": [["Mg", "4f", "1/3", "2/3", 0.0608], ["Fe", "2a", 0, 0, 0], ["Fe", "6h", 0.8348, 0.6696, 0.25]], "relaxed_in": "r²SCAN", "starting_structure": "a calculated one from the Open Quantum Materials Database"}, "ground_state": {"method": "r²SCAN", "program": "dft", "energy_above_hull_meV_per_atom": 149, "magnetic_order": "ferromagnetic", "kind_of_order_is_decided_in_this_method": false}, "notes_on_the_results": {"notes": ["The free electrons' plasma energy is 4.83 eV (4.8 across c and 5.0 along c). The mean ε₁ first rises through zero at 5.31 eV, but with an ε₂ of 5.5 that is too damped to count as a plasmon. The lowest zero that is sharp, or has little loss, is the plasmon at 12.81 eV.", "Up to 8 eV, the mean ε₂ of the transitions between bands has a local peak of 7.3 at 5.7 eV. It is already over 1 at 0.3 eV, the lowest energy that is looked at, so no onset is given. A clear window, in which it stays under 1 just above the plasmon, is looked for only where the plasmon lies under 5 eV.", "The absorption of a small sphere of it in water has no strong, clear peak between 0.5 and 5 eV, but rises to 81 μm² per μm³ by 5 eV. The sphere's plasmon needs ε₁ near −3.5 and a small ε₂.", "From 5.41 eV to 5.68 eV, ε₁ is negative for one polarisation and positive for another, and that is the widest of several such stretches. But to count as hyperbolic it has to be larger in size than ε₂ in both, and no such range is 0.05 eV wide. Within that stretch it comes nearest at 5.62 eV, where ε is −1.1 + 6.6i across c and 1.3 + 7.8i along c.", "The remaining notes are on the crystal's structure and ground state.", "The magnetic order is undecided, since the lowest states are too close to rank with confidence."]}, "run_times": {"this_property": ["r²SCAN single point with independent-particle optics (12 atoms, 600 k-points, 191 bands, k·p interpolation between the k-points, spin-polarised): 82 s on 16 vCPUs (Intel Xeon)."]}}